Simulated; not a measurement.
{"formula": "Sr2LaRuO6", "space_group": "P2_1/c", "property": "lattice thermal conductivity", "of": {"temperature_K": 600}, "method": {"name": "the phonons' Boltzmann equation with three-phonon, four-phonon and isotope scattering but none by spins, and wave-like tunnelling between branches, on forces from r²SCAN", "program": "The DFT code, phono3py 4.13 and FourPhonon 1.3, with our own scripts for the force constants", "known_error": "In our tests near 300 K, some in PBEsol, crystals that were too anharmonic for this method or had imaginary modes came out at 0.3 to 4 times the measured value."}, "notes": ["The crystal is taken as perfectly ordered, and any mixing of its elements on one kind of site, as in a solid solution, would usually lower the conductivity, and greatly if their masses differ widely.", "The forces are those of the antiferromagnetic state that was calculated, at 0 K. Heat that the spins carry is left out, and so is their scattering of phonons. That scattering would lower the lattice's part, above all where the spins are disordered. In our test at 300 K, MnF₂, MnO and MnTe, and NiO and Fe₂O₃ with a U, came out at 0.7 to 1.4 times their measured conductivities, but Cr₂O₃ at 3.4 times.", "An element's sites are numbered in the order in which the structure lists them.", "Wavevectors q are in the reciprocal axes of the conventional cell.", "The remaining notes are on the crystal's structure and ground state.", "r²SCAN can choose the wrong magnetic order, or give one to a crystal that really has none."], "caution": "Some of these results are doubtful; see the notes after them.", "structure": {"cell": {"a": 5.857, "b": 5.997, "c": 10.134, "beta": 124.49}, "sites": [["Sr", "4e", 0.2641, 0.0468, 0.7502], ["La", "2a", 0, 0, 0], ["Ru", "2d", 0.5, 0, 0.5], ["O", "4e", 0.1832, 0.0331, 0.2761], ["O", "4e", 0.2784, 0.6858, 0.0466], ["O", "4e", 0.3742, 0.2314, 0.054]], "relaxed_in": "r²SCAN", "starting_structure": "a calculated one from the Alexandria database"}, "values": {"conductivity_W_per_m_K": null}, "ground_state": {"method": "r²SCAN", "program": "dft", "energy_above_hull_meV_per_atom": 25, "magnetic_order": "antiferromagnetic"}, "notes_on_the_results": {"notes": ["The conductivity isn't settled, since at 600 K the calculated widths of its phonons are on average 8.2% of their frequencies, and we trust this perturbation theory only up to 8%. The fitted force constants give no imaginary phonon.", "The solution itself came to 1.32 W/(m K), as a mean over directions. That and the figures below may be far off, and count as no values. In our tests, crystals that were too anharmonic mostly came out at 0.4 to 0.9 times their measured conductivities, but CuI at 4 times. The force constants were fitted to the forces in 70 randomly displaced supercells, with Born charges found by perturbation theory with PBEsol+U, on the crystal as relaxed in that, with a U of 3.5 eV on Ru.", "By direction, the solution came to 1.31 W/(m K) along a, 1.26 along b and 1.27 along c, and its principal values are 1.24, 1.26 and 1.46. The lowest lies 23° from c.", "The heat capacity is 2.68 MJ/(m³ K). In displacements as large as classical thermal motion's, the cubic forces are 22% of the harmonic ones. The strongest bonds set that figure, which says little of a loosely held atom. Over all the modes, most of which carry little heat, the phonons' widths are on average 8.2% of their frequencies. Four-phonon collisions make 18% of the scattering of those that carry the heat.", "Half of the heat is carried by phonons below 52 cm⁻¹, and nine tenths below 176, in a spectrum that reaches 712. Half is carried by free paths of over 7.5 nm, in modes that hold 0.43% of the heat capacity. Half is carried by phonons that are faster than 2.7 km/s, and half by those that live longer than 2.3 ps. These medians follow whichever modes still carry the heat, so more scattering can raise them.", "By frequency, in steps of 50 cm⁻¹ from zero, the shares of the heat are 48, 28, 11, 5, 1, 1 and 1%, with 5% above 350. By branch, counted from the lowest at each wavevector, the first 6 carry 19, 22, 25, 2, 3 and 2%, and the other 54 together 26%.", "These are the 8 modes with the largest shares of the heat on this mesh of 315 wavevectors, each with its number of equivalent wavevectors, its frequency, speed and lifetime, and their joint share: branch 3 at q = (0, 0, 1/5), ×2, 49 cm⁻¹, 5.9 km/s, 6.3 ps, 4.5%; branch 3 at q = (1/9, 1/7, −1/5), ×4, 62 cm⁻¹, 5.3 km/s, 3.2 ps, 3.3%; branch 3 at q = (0, 1/7, 0), ×2, 46 cm⁻¹, 5.5 km/s, 4.3 ps, 3.1%; branch 3 at q = (1/9, 0, 0), ×2, 40 cm⁻¹, 5.0 km/s, 5.8 ps, 3.0%; branch 2 at q = (0, 1/7, 0), ×2, 28 cm⁻¹, 3.3 km/s, 11 ps, 2.9%; branch 3 at q = (1/9, 0, −1/5), ×2, 42 cm⁻¹, 5.5 km/s, 4.7 ps, 2.8%; branch 3 at q = (0, 1/7, 1/5), ×4, 64 cm⁻¹, 5.2 km/s, 2.4 ps, 2.5%; branch 2 at q = (1/9, 0, 0), ×2, 27 cm⁻¹, 3.4 km/s, 10 ps, 2.5%. The modes nearest Γ also stand for the longer waves that the mesh misses, so their shares, and those of the lowest frequencies, depend on the mesh. The four-phonon rates are sampled at random, so the lifetime and share of a mode that is scattered mostly that way can be far off.", "It would be 13% higher without four-phonon scattering, the same with one isotope of each element, and the same by relaxation times, which treat every collision as resisting the flow. Tunnelling between modes gives 42% of it, or 0.56 W/(m K), which is left out of the shares of the heat above. Our own correction for the longest sound waves, which phono3py's mesh samples poorly, gives 10% of the conductivity. In grains of 100 nm, whose walls scatter every phonon, it is 1.22 W/(m K), or 92% as much. That includes 0.56 W/(m K) of tunnelling, which was calculated again with the walls' scattering added to the modes' widths. Of the heat in those grains, tunnelling aside, half is carried below 60 cm⁻¹ and nine tenths below 191, and the lowest three branches carry 62%. With tunnelling, the conductivity within such a grain is 1.21 W/(m K) along a, 1.17 along b and 1.18 along c. Tunnelling isn't calculated again for the mean values without four-phonon scattering and with one isotope of each element, but is held at 0.56 W/(m K).", "By the fitted force constants, the lowest optical mode at Γ is 75 cm⁻¹, with 41% of its kinetic energy on La, 37% on Sr and 12% on O; and the lowest mode of the waves that double the cell, at q = (1/2, 0, 0), is 29 cm⁻¹, with 40% of its kinetic energy on Sr, 36% on La and 23% on O (11% on O1). Under 40 cm⁻¹ the fit can be off by tens of cm⁻¹, and can hide a weak instability. A mode can be low because its atoms are heavy, so these shares needn't show which atom is held most loosely.", "At 600 K its phonons are strongly damped. Heat then also shifts their frequencies, which is left out, and can change the value by a third or more.", "A separate calculation of its harmonic spectrum, by frozen waves, found no imaginary mode at its own wavevectors.", "The remaining notes are on the crystal's structure and ground state.", "Without a U, the gap in r²SCAN of a compound with moments on an open d shell can be several times too narrow.", "The ground state leaves out spin–orbit coupling, which is strong on Ru, and can change or remove the moments, and with them the order and any gap."]}, "run_times": {"this_property": ["Drawing of randomly displaced supercells: 2 s on 4 vCPUs (AMD EPYC).", "r²SCAN single point, 74 runs (spin-polarised): from 18 s (60 atoms, 6 k-points) to 89 s (100 atoms, 12 k-points) on 16 vCPUs (AMD EPYC), summing to 48 min.", "PBEsol+U single point (20 atoms, 36 k-points, spin-polarised): 35 s on 4 vCPUs (AMD EPYC).", "PBEsol+U single point (20 atoms, 140 k-points, spin-polarised): 25 s on 16 vCPUs (AMD EPYC).", "PBEsol+U relaxation (20 atoms, 36 k-points, spin-polarised, 5 steps): 13 s on 16 vCPUs (AMD EPYC).", "PBEsol+U single point with band energies, 2 runs (20 atoms, 140 k-points, spin-polarised): 25 s (bands at 29 k-points) and 40 s (bands at 147 k-points) on 16 vCPUs (AMD EPYC).", "PBEsol+U DFPT permittivity and Born charges with their ground state (20 atoms, 90 k-points, further k-points of its own for the field's response, spin-polarised): 3.3 min on 16 vCPUs (AMD EPYC).", "phono3py and FourPhonon, phonon Boltzmann transport with three-phonon scattering and randomly sampled four-phonon processes, after a fit of force constants to given forces (20 atoms, 315 three-phonon q-points): 5.5 min on 16 vCPUs (AMD EPYC).", "Together these used 16 vCPU-hours."]}}